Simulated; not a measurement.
{"molecule": "Cu(acac)(NMe3)", "what": "The cross section and rate for the ionisation of (acetylacetonato)(trimethylamine)copper by electrons, with its polarisability, in the gas", "formula": "C8H16CuNO2", "ligands": {"acac": "acetylacetonato", "NMe3": "trimethylamine"}, "about": "Each species is calculated as one molecule in vacuum, in its lowest form found. Molecules are chosen to fill series, and some have never been made.", "series": ["The ions of Cu(NMe3)X, in the gas", "The ions of Cu(acac)L (L neutral), in the gas"], "method": {"structure": "The lowest form found of the neutral, a singlet, from starts that the learned potential OrbMol-v2 proposed. It was relaxed in ωB97X-D3(BJ), in PySCF.", "cross_section": "The binary-encounter-Bethe (BEB) model of Kim and Rudd (Phys. Rev. A 50, 3954), a formula with no fitted constant, on the binding and kinetic energies of Hartree–Fock orbitals from PySCF 2.15.1. Those are in def2-TZVP. The level with the largest share (95%) of the orbital that ωB97X-D3(BJ)'s ion lacks is moved to ωB97M-V's vertical ionisation energy, as is any that lies above that, and the others keep Hartree–Fock's energies, which are often too deep. The rates depend strongly on those levels, so they're rougher than the peak. It's the total over all the ions that a collision gives, but leaves out excitation followed by autoionisation. Orbitals of like energies are listed together. Atoms beyond Ne have that basis uncontracted, and SBKJC core potentials, after Huo and Kim (Chem. Phys. Lett. 319, 576). Ionisation from those cores is left out.", "on_G₀W₀'s_levels": "The same sum, on ωB97X-D3(BJ)'s orbitals in that basis, with their binding energies from PySCF's G₀W₀ (density-fitted, by analytic continuation), and with no level moved. Each estimates a band of the photoelectron spectrum, without spin–orbit coupling, though beyond about 20 eV a real band often breaks up into satellites. Levels that DFT puts deeper than 40 eV only keep DFT's energies, and are marked so. A level's make-up is Löwdin's, in the free atoms' orbitals.", "dipole_and_polarisability": "ωB97M-V without its VV10 term, in PySCF, with all electrons in x2c-TZVPPall and diffuse functions. The polarisability is the electronic part alone, from the dipole in small static fields."}, "checks_against_measurements": ["On 1 measured peak cross section of a transition metal's compound, BEB on Hartree–Fock's levels is off by 0.30 Å² (2.0%), but that is too few to judge. BEB on G₀W₀'s levels is off by 9.7%.", "The rates, and the cross sections away from the peak, aren't checked.", "On 23 measured first photoelectron bands of transition metals' compounds (mostly closed shells), G₀W₀ is off by a mean of 0.25 eV (2.6%) and at most 0.7 eV, which passes the limit of 5% that was set beforehand. Their deeper levels aren't checked.", "On 16 measured polarisabilities (of hydrides, halides, three metallocenes and OsO4), ωB97M-V is off by a mean of 0.31 Å³ (3.6%), which passes the limit of 6% that was set beforehand, as do its trends. It had no case like this one, so this counts as unchecked."], "doubts": ["Some of these results are doubtful; see the notes after them."], "vertical_ionisation_energy_eV": {"ωB97M-V": 6.8, "PBE0-D3(BJ)": 6.52, "r²SCAN-D4": 6.37, "B2GP-PLYP-D3(BJ)": 7.49}, "Hartree–Fock_orbitals_[binding_eV,kinetic_eV,electrons]": [[8.1, 40.4, 2], [9.0, 153.6, 2, "moved to the ionisation energy"], [10.7, 119.6, 2], [11.4, 86.7, 2], [11.6, 216.3, 4], [11.8, 236.0, 2], [12.2, 179.8, 2], [12.9, 114.2, 2], [13.0, 84.7, 2], [13.5, 61.4, 2], [14.3, 37.2, 2], [14.3, 42.3, 6], [14.7, 30.6, 4], [15.5, 29.5, 4], [15.5, 33.1, 2], [15.5, 46.8, 2], [15.9, 30.7, 2], [17.1, 37.6, 2], [17.5, 52.8, 2], [17.7, 31.6, 2], [17.8, 34.8, 2], [18.4, 33.7, 2], [19.1, 48.6, 2], [21.1, 46.6, 2], [22.7, 39.0, 2], [25.2, 37.7, 2], [26.5, 37.8, 6], [28.0, 43.8, 2], [34.2, 46.5, 2], [36.3, 70.0, 4], [90.4, 137.2, 6], [139.1, 72.0, 2], [306.1, 435.9, 16], [424.5, 601.9, 2], [557.9, 794.4, 4]], "BEB_cross_section_Å²": {"8 eV": 0.112, "10 eV": 0.654, "12 eV": 1.29, "15 eV": 2.86, "20 eV": 7.83, "30 eV": 16.2, "50 eV": 24.2, "70 eV": 26.7, "100 eV": 27.0, "200 eV": 22.9, "500 eV": 14.4, "1000 eV": 9.0}, "its_peak": {"eV": 88, "Å²": 27.2}, "BEB_rate_coefficient_for_Maxwellian_electrons_m³_per_s": {"kT = 2 eV": {"value": 8.3e-16, "with_the_methods'_highest_and_lowest_ionisation_energies": [7.1e-16, 9.3e-16]}, "kT = 3 eV": {"value": 5.1e-15, "with_the_methods'_highest_and_lowest_ionisation_energies": [4.8e-15, 5.5e-15]}, "kT = 5 eV": {"value": 3.1e-14, "with_the_methods'_highest_and_lowest_ionisation_energies": [3e-14, 3.2e-14]}, "kT = 10 eV": {"value": 1.6e-13, "with_the_methods'_highest_and_lowest_ionisation_energies": [1.6e-13, 1.7e-13]}}, "on_G₀W₀'s_levels": {"G₀W₀_levels_[binding_eV,kinetic_eV,electrons,make-up]": [[6.8, 180.0, 2, "53% Cu 3d, 26% O 2p"], [7.7, 63.1, 2, "53% C 2p, 36% O 2p"], [8.1, 227.1, 2, "82% Cu 3d"], [8.3, 246.6, 4, "94% Cu 3d"], [8.5, 232.1, 2, "88% Cu 3d"], [9.6, 103.4, 2, "39% O 2p, 24% Cu 3d"], [10.1, 71.2, 2, "58% O 2p"], [11.2, 76.5, 2, "35% N 2p"], [11.6, 56.0, 2, "56% O 2p, 28% C 2p"], [12.3, 43.4, 2, "42% C 2p, 34% O 2p"], [13.0, 40.0, 2, "54% C 2p, 29% H 1s"], [13.1, 45.0, 2, "47% C 2p, 21% H 1s"], [13.5, 36.1, 4, "52% C 2p, 30% H 1s"], [13.8, 31.2, 4, "55% C 2p, 37% H 1s"], [13.9, 46.8, 2, "48% C 2p, 36% O 2p"], [14.5, 30.1, 6, "60% C 2p, 25% H 1s"], [14.7, 29.1, 2, "59% C 2p, 35% H 1s"], [15.3, 36.2, 2, "58% C 2p"], [15.5, 51.5, 2, "39% C 2p, 37% O 2p"], [16.6, 32.4, 2, "49% C 2p, 23% H 1s"], [16.6, 38.7, 4, "41% C 2p"], [17.2, 37.2, 2, "35% C 2p"], [18.5, 46.7, 2, "42% C 2p, 26% C 2s"], [20.5, 39.8, 2, "36% H 1s, 24% C 2s"], [21.8, 38.7, 2, "45% C 2s, 30% C 2p"], [23.4, 38.9, 6, "47% C 2s, 28% H 1s"], [23.8, 44.7, 2, "53% C 2s, 22% C 2p"], [29.5, 47.5, 2, "44% N 2s, 25% C 2s"], [30.5, 70.5, 4, "57% O 2s"], [77.4, 137.0, 6, "100% Cu 3p", "DFT's"], [121.2, 71.9, 2, "99% Cu 3s", "DFT's"], [280.1, 435.5, 16, "99% C 1s", "DFT's"], [393.7, 601.5, 2, "100% N 1s", "DFT's"], [521.8, 793.8, 4, "100% O 1s", "DFT's"]], "BEB_cross_section_Å²": {"8 eV": 0.145, "10 eV": 0.932, "12 eV": 2.05, "15 eV": 4.7, "20 eV": 11.2, "30 eV": 21.0, "50 eV": 29.8, "70 eV": 32.3, "100 eV": 32.2, "200 eV": 26.9, "500 eV": 16.8, "1000 eV": 10.5}, "its_peak": {"eV": 83, "Å²": 32.5}, "BEB_rate_coefficient_for_Maxwellian_electrons_m³_per_s": {"kT = 2 eV": 1.2e-15, "kT = 3 eV": 7.7e-15, "kT = 5 eV": 4.4e-14, "kT = 10 eV": 2.2e-13}, "agreement": "Its first level, at 6.79 eV, is within 1% of ωB97M-V's vertical ionisation energy. Its peak is 20% above that on Hartree–Fock's levels, and its rate at kT = 3 eV is 49% above theirs."}, "in_ωB97M-V": {"dipole_moment_D": 3.47, "mean_polarisability_Å³": 21.3}, "atoms_in_ωB97X-D3(BJ)_Å": "Cu 0.000 0.000 0.000; C 3.494 -2.199 -0.648; C 2.566 -1.003 -0.562; O 1.379 -1.289 -0.200; C 3.083 0.266 -0.878; C 2.394 1.507 -0.863; C 3.174 2.754 -1.247; O 1.185 1.687 -0.562; H 4.511 -1.931 -0.963; H 3.072 -2.928 -1.358; H 3.535 -2.692 0.336; H 4.134 0.299 -1.167; H 3.134 3.470 -0.411; H 2.681 3.232 -2.108; H 4.223 2.548 -1.499; C -2.075 1.635 -0.906; N -1.720 0.944 0.347; C -2.817 0.062 0.768; C -1.440 1.944 1.393; H -2.974 2.265 -0.766; H -2.279 0.892 -1.690; H -1.229 2.260 -1.222; H -2.537 -0.458 1.694; H -3.745 0.641 0.946; H -3.008 -0.688 -0.011; H -1.170 1.433 2.327; H -0.596 2.569 1.073; H -2.328 2.581 1.575", "notes_on_the_results": {"doubts": ["The double hybrid lies 0.69 eV outside the other functionals' range for the vertical ionisation energy. Either side may be wrong, as where one determinant describes a species badly."]}, "run_times": ["ωB97X-D3(BJ) relaxations of a neutral species, with its vibrations, and its single points in four functionals and with spin–orbit coupling, and its ions at that structure, its Hartree–Fock orbitals and its dipole in small fields, in PySCF (28 atoms): 2,140 s on 16 vCPUs (Intel Xeon).", "ωB97X-D3(BJ) single points of a neutral and its cation, with the neutral's Hartree–Fock orbitals and G0W0 levels, in PySCF (28 atoms): 532 s on 16 vCPUs (Intel Xeon)."]}